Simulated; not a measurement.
{"formula": "PuSb", "space_group": "P4/mmm", "property": "Mössbauer parameters", "of": {"nucleus": "121Sb"}, "method": {"name": "r²SCAN+rVV10", "program": "dft", "known_error": "In our tests its isomer shifts missed 16 measured ones by 0.5 mm/s on average, and its quadrupole couplings missed 83 measured ones of various elements, three of them Sb's, by 10% in the median."}, "notes": ["The parameters are for atoms at rest. Velocities are for the γ ray of 37.13 keV. The coupling is eQVzz, for the ground level's tabulated quadrupole moment Q of −543 mb (Stone, IAEA, INDC(NDS)-0833, 2021).", "The hyperfine field rests on the calculated magnetic order, leaves out its orbital and dipolar parts, and isn't given as a value. At Sb in Pd₂MnSb it was 15% too large (Phys. Rev. C 13, OSTI 7362589).", "The isomer shift is against InSb, from the density at the nucleus by a straight line that is fitted to the measured shifts of 16 sites. In our tests that line put InSb itself at +0.47 mm/s, and not at zero. How well it ranks similar crystals hasn't been tested.", "Spin–orbit coupling is left out, which can move the gradients at and beside Pu and Sb. In our tests it moved some heavy elements' by next to nothing, and Bi's in Bi₂Se₃ by over half.", "The gradients are those of the magnetic state, whose order, uneven filling of the orbitals or slight distortion can give a site a gradient or an asymmetry that the structure's symmetry forbids.", "The remaining notes are on the crystal's structure and ground state.", "A partly filled 5f shell has several states in r²SCAN, and a calculation can end in one that is up to 0.1 eV per atom above the lowest, with another gap and another ranking of the magnetic orders. In our tests, r²SCAN's volumes for metals with moments on plutonium ran from 6% too small to 10% too large. An order of the 5f electrons can distort a crystal far more here than it really does: in our tests it strained a cubic one by 3.5%.", "The ground state's moments on plutonium are the spins alone, without the orbital moments that spin–orbit coupling brings. The real moments on plutonium, and their order, may be quite different, and in many such metals they vanish.", "DFT can miss strong correlation in the 5f bands of plutonium, so the real states at the Fermi level may be quite different.", "r²SCAN+rVV10 can give a metal moments that are too large, or that the real one lacks, and can choose the wrong order."], "caution": "The crystal's structure or ground state is in some doubt; see the notes after the results.", "values": {"sites": {"Sb": {"isomer_shift_mm_per_s": 0.61, "quadrupole_coupling_mm_per_s": 3.14, "Vzz_1e21_V_per_m2": -7.16, "asymmetry": 0, "Vzz_axis": "along c", "contact_hyperfine_field_T": null}}}, "structure": {"cell": {"a": 3.708, "c": 3.941}, "sites": [["Pu", "1a", 0, 0, 0], ["Sb", "1d", 0.5, 0.5, 0.5]], "relaxed_in": "r²SCAN+rVV10", "starting_structure": "a calculated one from the Materials Project"}, "ground_state": {"method": "r²SCAN+rVV10", "program": "dft", "energy_above_hull_meV_per_atom": 95, "magnetic_order": "antiferromagnetic"}, "notes_on_the_results": {"notes": ["At Sb the calculation gives a contact hyperfine field of zero.", "By Löwdin's projections, Sb's valence shell holds 1.39 s and 3.38 p electrons, of which the p orbital along the axis of Vzz holds 1.16 electrons, and the two across it 1.11 each on average. These counts move charge from anions to cations, so they compare only between sites with like neighbours, and to about 0.03 electron. In our tests an imbalance of under 0.2 electron followed the gradient poorly. In a few test crystals an s electron was worth about −19 mm/s of shift, and a p electron +1.", "The remaining notes are on the crystal's structure and ground state.", "The crystal's relaxation began in space group Pm-3m with 2 atoms in the primitive cell, and didn't keep that symmetry.", "The crystal lies 95 meV per atom above another structure of this formula, a measured one (COD 1537951) in space group Fm-3m.", "Spin–orbit coupling takes the ground state's density of states at the Fermi level from 0.78 to 1.49 per eV per atom. So large a change may come from a sharp peak, and is then unreliable."]}, "run_times": {"this_property": ["r²SCAN+rVV10 single point with electric field gradients, 2 runs (4 atoms, spin-polarised): 41 s (3,584 k-points) and 72 s (8,820 k-points) on 16 vCPUs (AMD EPYC).", "r²SCAN+rVV10 single point (4 atoms, 1,960 k-points, spin-polarised): 25 s on 16 vCPUs (AMD EPYC).", "Together these used 37 vCPU-minutes."]}}